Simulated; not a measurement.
{"material": "amorphous P₀.₈Si₀.₂O₂.₀₆N₀.₂₃ on GaN", "family": "amorphous insulators on GaN and silicon carbide", "design": {"channel": "GaN", "host": "P", "guest": "Si", "share": 0.2, "nitrogen": 0.1}, "what": "one periodic stack of amorphous P₀.₈Si₀.₂O₂.₀₆N₀.₂₃ and GaN(0001), with two interfaces", "formula": "Ga120H18N129O82P29Si7", "method": "Quenched from the melt with the learned potential PET-MAD, and partly relaxed in r²SCAN with the channel's inner planes held. The barriers use this stack's line-up, HSE06 edges for the channel, and dielectric-dependent PBE0 edges for the vibrating glass. The channel is two mirrored halves, whose backs are capped with hydrogen and face each other across a gap.", "check_against_measurements": {"summary": "Barriers for holes were compared with 18 photoemission values from three groups, mostly of simple oxides on GaN. A change of insulator within one group's values was 0.63 eV off, against 1.03 eV for predicting no change, but among the metal oxides alone it was hardly better than predicting no change. Barriers for electrons failed the same check (1.6 eV off, no better than no change), and oxynitrides, the interface's own dipole and the other properties are unchecked.", "properties": {"barrier for holes": {"bar": "missed, with an error in a change of 0.63 eV, where 0.5 was allowed and predicting no change gives 1.03", "least_change_taken_as_resolved": "0.65 eV"}}, "failed": {"barrier for electrons": "an error in a change of 1.63 eV, against a bar of 0.50 and 1.60 for predicting no change"}}, "known_limit": "Against 12 measured cases on GaN and SiC, ten of this method's conduction edges were within about 0.8 eV, as often high as low. MgO's was about 3 eV too low, and that of an oxide of Al and Ti 1.5 eV too high. So a change in the barrier for electrons between insulators was no better than predicting none.", "caveats": ["By our own rule, a cell is partly crystallised if its cations' strongest Bragg peak is over half a perfect crystal's. Glassy ones have 0.15 to 0.4 of it, and some lie between.", "The hybrid's gaps of these glasses can miss those of real films by about 2 eV either way. Silica's is 9.9 eV against a measured 8.9 (Afanas'ev and Stesmans, 2000), and MgO's barriers on GaN are 2.3 eV for holes and 0.1 for electrons, against a measured 1.2 and 2.8 (Supardan and colleagues, 2019)."], "quench_ps": 13.8, "partly_crystallised": false, "strongest_bragg_peak_of_the_cations": 0.262, "barriers_ev": {"electrons": null, "holes": null}, "r2scan_gap_at_one_k_point_ev": 0.152, "largest_force_left_ev_angstrom": 0.101, "structure_from_learned_potential": {"lattice_angstrom": [[9.567, 5.524, 0.0], [-9.567, 5.524, 0.0], [0.0, 0.0, 50.094]], "sites_fractional": [["Ga", 0.002, 0.4981, 0.5592], ["Ga", 0.1632, 0.8299, 0.5572], ["Ga", 0.9994, 0.0002, 0.5597], ["Ga", 0.1754, 0.3312, 0.5598], ["Ga", 0.336, 0.6746, 0.5601], ["Ga", 0.3321, 0.1605, 0.558], ["Ga", 0.5021, 0.5054, 0.5633], ["Ga", 0.669, 0.8361, 0.5578], ["Ga", 0.5053, 0.9998, 0.5592], ["Ga", 0.6755, 0.3389, 0.5616], ["Ga", 0.8333, 0.6705, 0.5608], ["Ga", 0.8416, 0.1666, 0.5602], ["N", 0.165, 0.6638, 0.5465], ["N", 0.3358, 0.9974, 0.5468], ["N", 0.1694, 0.1625, 0.5456], ["N", 0.3377, 0.5058, 0.5488], ["N", 0.5025, 0.8347, 0.5459], ["N", 0.5022, 0.3333, 0.5506], ["N", 0.6659, 0.6667, 0.547], ["N", 0.8366, 0.0017, 0.5461], ["N", 0.6734, 0.1714, 0.5487], ["N", 0.8366, 0.5037, 0.5476], ["N", 0.9968, 0.8337, 0.5465], ["N", 0.0085, 0.3343, 0.5474], ["Ga", 0.1665, 0.6656, 0.5078], ["Ga", 0.3338, 0.9996, 0.5077], ["Ga", 0.1662, 0.1657, 0.5074], ["Ga", 0.3346, 0.5013, 0.5091], ["Ga", 0.5001, 0.8331, 0.5076], ["Ga", 0.501, 0.3345, 0.5091], ["Ga", 0.6665, 0.6665, 0.5084], ["Ga", 0.8341, 0.0005, 0.5077], ["Ga", 0.6681, 0.1677, 0.5088], ["Ga", 0.834, 0.5011, 0.5085], ["Ga", 0.9984, 0.8334, 0.508], ["Ga", 0.0014, 0.3333, 0.5084], ["N", 0.0, 0.5, 0.4955], ["N", 0.1667, 0.8333, 0.4955], ["N", 0.0, 0.0, 0.4955], ["N", 0.1667, 0.3333, 0.4955], ["N", 0.3333, 0.6667, 0.4955], ["N", 0.3333, 0.1667, 0.4955], ["N", 0.5, 0.5, 0.4955], ["N", 0.6667, 0.8333, 0.4955], ["N", 0.5, 0.0, 0.4955], ["N", 0.6667, 0.3333, 0.4955], ["N", 0.8333, 0.6667, 0.4955], ["N", 0.8333, 0.1667, 0.4955], ["Ga", 0.0, 0.5, 0.4564], ["Ga", 0.1667, 0.8333, 0.4564], ["Ga", 0.0, 0.0, 0.4564], ["Ga", 0.1667, 0.3333, 0.4564], ["Ga", 0.3333, 0.6667, 0.4564], ["Ga", 0.3333, 0.1667, 0.4564], ["Ga", 0.5, 0.5, 0.4564], ["Ga", 0.6667, 0.8333, 0.4564], ["Ga", 0.5, 0.0, 0.4564], ["Ga", 0.6667, 0.3333, 0.4564], ["Ga", 0.8333, 0.6667, 0.4564], ["Ga", 0.8333, 0.1667, 0.4564], ["N", 0.1667, 0.6667, 0.4436], ["N", 0.3333, 1.0, 0.4436], ["N", 0.1667, 0.1667, 0.4436], ["N", 0.3333, 0.5, 0.4436], ["N", 0.5, 0.8333, 0.4436], ["N", 0.5, 0.3333, 0.4436], ["N", 0.6667, 0.6667, 0.4436], ["N", 0.8333, 1.0, 0.4436], ["N", 0.6667, 0.1667, 0.4436], ["N", 0.8333, 0.5, 0.4436], ["N", 0.0, 0.8333, 0.4436], ["N", 1.0, 0.3333, 0.4436], ["Ga", 0.1667, 0.6667, 0.4046], ["Ga", 0.3333, 1.0, 0.4046], ["Ga", 0.1667, 0.1667, 0.4046], ["Ga", 0.3333, 0.5, 0.4046], ["Ga", 0.5, 0.8333, 0.4046], ["Ga", 0.5, 0.3333, 0.4046], ["Ga", 0.6667, 0.6667, 0.4046], ["Ga", 0.8333, 1.0, 0.4046], ["Ga", 0.6667, 0.1667, 0.4046], ["Ga", 0.8333, 0.5, 0.4046], ["Ga", 0.0, 0.8333, 0.4046], ["Ga", 1.0, 0.3333, 0.4046], ["N", 0.0, 0.5, 0.3918], ["N", 0.1667, 0.8333, 0.3918], ["N", 0.0, 0.0, 0.3918], ["N", 0.1667, 0.3333, 0.3918], ["N", 0.3333, 0.6667, 0.3918], ["N", 0.3333, 0.1667, 0.3918], ["N", 0.5, 0.5, 0.3918], ["N", 0.6667, 0.8333, 0.3918], ["N", 0.5, 0.0, 0.3918], ["N", 0.6667, 0.3333, 0.3918], ["N", 0.8333, 0.6667, 0.3918], ["N", 0.8333, 0.1667, 0.3918], ["Ga", 0.0, 0.5, 0.3527], ["Ga", 0.1667, 0.8333, 0.3527], ["Ga", 0.0, 0.0, 0.3527], ["Ga", 0.1667, 0.3333, 0.3527], ["Ga", 0.3333, 0.6667, 0.3527], ["Ga", 0.3333, 0.1667, 0.3527], ["Ga", 0.5, 0.5, 0.3527], ["Ga", 0.6667, 0.8333, 0.3527], ["Ga", 0.5, 0.0, 0.3527], ["Ga", 0.6667, 0.3333, 0.3527], ["Ga", 0.8333, 0.6667, 0.3527], ["Ga", 0.8333, 0.1667, 0.3527], ["N", 0.1667, 0.6667, 0.3399], ["N", 0.3333, 1.0, 0.3399], ["N", 0.1667, 0.1667, 0.3399], ["N", 0.3333, 0.5, 0.3399], ["N", 0.5, 0.8333, 0.3399], ["N", 0.5, 0.3333, 0.3399], ["N", 0.6667, 0.6667, 0.3399], ["N", 0.8333, 1.0, 0.3399], ["N", 0.6667, 0.1667, 0.3399], ["N", 0.8333, 0.5, 0.3399], ["N", 0.0, 0.8333, 0.3399], ["N", 1.0, 0.3333, 0.3399], ["H", 0.3333, 1.0, 0.3196], ["H", 0.1667, 0.1667, 0.3196], ["H", 0.3333, 0.5, 0.3196], ["H", 0.5, 0.8333, 0.3196], ["H", 0.6667, 0.6667, 0.3196], ["H", 0.6667, 0.1667, 0.3196], ["H", 0.8333, 0.5, 0.3196], ["H", 0.0, 0.8333, 0.3196], ["H", 1.0, 0.3333, 0.3196], ["Ga", 0.0014, 0.4998, 0.0014], ["Ga", 0.1611, 0.8314, 0.9996], ["Ga", 0.9977, 0.0035, 0.9997], ["Ga", 0.1613, 0.3327, 0.0003], ["Ga", 0.3333, 0.6673, 0.0012], ["Ga", 0.3267, 0.1712, 0.9951], ["Ga", 0.4883, 0.4763, 0.9985], ["Ga", 0.6607, 0.827, 0.0002], ["Ga", 0.4989, 0.0021, 0.004], ["Ga", 0.6693, 0.3397, 0.0024], ["Ga", 0.8313, 0.6674, 0.0013], ["Ga", 0.8334, 0.1667, 0.0026], ["N", 0.1677, 0.6674, 0.0129], ["N", 0.3286, 0.0008, 0.0109], ["N", 0.1649, 0.1689, 0.0122], ["N", 0.3324, 0.4985, 0.0113], ["N", 0.4993, 0.8329, 0.0141], ["N", 0.4986, 0.3238, 0.0153], ["N", 0.6564, 0.6562, 0.0107], ["N", 0.8267, 0.9944, 0.0124], ["N", 0.6675, 0.1698, 0.0131], ["N", 0.8378, 0.5048, 0.0133], ["N", 0.998, 0.8369, 0.0128], ["N", 0.9987, 0.3334, 0.0149], ["Ga", 0.167, 0.667, 0.052], ["Ga", 0.3316, 0.0013, 0.0511], ["Ga", 0.1678, 0.1673, 0.0512], ["Ga", 0.3336, 0.4994, 0.0513], ["Ga", 0.5001, 0.8327, 0.0527], ["Ga", 0.4991, 0.3317, 0.0526], ["Ga", 0.6644, 0.6642, 0.0512], ["Ga", 0.8329, 0.9988, 0.0519], ["Ga", 0.6672, 0.168, 0.0525], ["Ga", 0.8342, 0.5006, 0.0523], ["Ga", 0.0003, 0.8344, 0.0518], ["Ga", 0.0008, 0.3338, 0.0529], ["N", 0.0, 0.5, 0.0646], ["N", 0.1667, 0.8333, 0.0646], ["N", 0.0, 0.0, 0.0646], ["N", 0.1667, 0.3333, 0.0646], ["N", 0.3333, 0.6667, 0.0646], ["N", 0.3333, 0.1667, 0.0646], ["N", 0.5, 0.5, 0.0646], ["N", 0.6667, 0.8333, 0.0646], ["N", 0.5, 0.0, 0.0646], ["N", 0.6667, 0.3333, 0.0646], ["N", 0.8333, 0.6667, 0.0646], ["N", 0.8333, 0.1667, 0.0646], ["Ga", 0.0, 0.5, 0.1037], ["Ga", 0.1667, 0.8333, 0.1037], ["Ga", 0.0, 0.0, 0.1037], ["Ga", 0.1667, 0.3333, 0.1037], ["Ga", 0.3333, 0.6667, 0.1037], ["Ga", 0.3333, 0.1667, 0.1037], ["Ga", 0.5, 0.5, 0.1037], ["Ga", 0.6667, 0.8333, 0.1037], ["Ga", 0.5, 0.0, 0.1037], ["Ga", 0.6667, 0.3333, 0.1037], ["Ga", 0.8333, 0.6667, 0.1037], ["Ga", 0.8333, 0.1667, 0.1037], ["N", 0.1667, 0.6667, 0.1165], ["N", 0.3333, 1.0, 0.1165], ["N", 0.1667, 0.1667, 0.1165], ["N", 0.3333, 0.5, 0.1165], ["N", 0.5, 0.8333, 0.1165], ["N", 0.5, 0.3333, 0.1165], ["N", 0.6667, 0.6667, 0.1165], ["N", 0.8333, 1.0, 0.1165], ["N", 0.6667, 0.1667, 0.1165], ["N", 0.8333, 0.5, 0.1165], ["N", 0.0, 0.8333, 0.1165], ["N", 1.0, 0.3333, 0.1165], ["Ga", 0.1667, 0.6667, 0.1555], ["Ga", 0.3333, 1.0, 0.1555], ["Ga", 0.1667, 0.1667, 0.1555], ["Ga", 0.3333, 0.5, 0.1555], ["Ga", 0.5, 0.8333, 0.1555], ["Ga", 0.5, 0.3333, 0.1555], ["Ga", 0.6667, 0.6667, 0.1555], ["Ga", 0.8333, 1.0, 0.1555], ["Ga", 0.6667, 0.1667, 0.1555], ["Ga", 0.8333, 0.5, 0.1555], ["Ga", 0.0, 0.8333, 0.1555], ["Ga", 1.0, 0.3333, 0.1555], ["N", 0.0, 0.5, 0.1683], ["N", 0.1667, 0.8333, 0.1683], ["N", 0.0, 0.0, 0.1683], ["N", 0.1667, 0.3333, 0.1683], ["N", 0.3333, 0.6667, 0.1683], ["N", 0.3333, 0.1667, 0.1683], ["N", 0.5, 0.5, 0.1683], ["N", 0.6667, 0.8333, 0.1683], ["N", 0.5, 0.0, 0.1683], ["N", 0.6667, 0.3333, 0.1683], ["N", 0.8333, 0.6667, 0.1683], ["N", 0.8333, 0.1667, 0.1683], ["Ga", 0.0, 0.5, 0.2074], ["Ga", 0.1667, 0.8333, 0.2074], ["Ga", 0.0, 0.0, 0.2074], ["Ga", 0.1667, 0.3333, 0.2074], ["Ga", 0.3333, 0.6667, 0.2074], ["Ga", 0.3333, 0.1667, 0.2074], ["Ga", 0.5, 0.5, 0.2074], ["Ga", 0.6667, 0.8333, 0.2074], ["Ga", 0.5, 0.0, 0.2074], ["Ga", 0.6667, 0.3333, 0.2074], ["Ga", 0.8333, 0.6667, 0.2074], ["Ga", 0.8333, 0.1667, 0.2074], ["N", 0.1667, 0.6667, 0.2202], ["N", 0.3333, 1.0, 0.2202], ["N", 0.1667, 0.1667, 0.2202], ["N", 0.3333, 0.5, 0.2202], ["N", 0.5, 0.8333, 0.2202], ["N", 0.5, 0.3333, 0.2202], ["N", 0.6667, 0.6667, 0.2202], ["N", 0.8333, 1.0, 0.2202], ["N", 0.6667, 0.1667, 0.2202], ["N", 0.8333, 0.5, 0.2202], ["N", 0.0, 0.8333, 0.2202], ["N", 1.0, 0.3333, 0.2202], ["H", 0.3333, 1.0, 0.2405], ["H", 0.1667, 0.1667, 0.2405], ["H", 0.3333, 0.5, 0.2405], ["H", 0.5, 0.8333, 0.2405], ["H", 0.6667, 0.6667, 0.2405], ["H", 0.6667, 0.1667, 0.2405], ["H", 0.8333, 0.5, 0.2405], ["H", 0.0, 0.8333, 0.2405], ["H", 1.0, 0.3333, 0.2405], ["Si", 0.6761, 0.6273, 0.6153], ["O", 0.5713, 0.029, 0.8073], ["O", 0.3523, 0.2275, 0.8874], ["O", 0.3192, 0.2529, 0.8017], ["O", 0.9775, 0.419, 0.6851], ["O", 0.4481, 0.0836, 0.9087], ["O", 0.0521, 0.6527, 0.766], ["O", 0.6907, 0.1656, 0.9282], ["O", 0.6755, 0.3932, 0.9653], ["O", 0.0737, 0.5618, 0.8974], ["O", 0.6625, 0.9541, 0.7674], ["O", 0.5015, 0.9924, 0.5954], ["P", 0.9502, 0.5919, 0.8959], ["O", 0.6747, 0.815, 0.8075], ["O", 0.3584, 0.7106, 0.9637], ["P", 0.0973, 0.0311, 0.9447], ["Si", 0.3718, 0.5616, 0.7625], ["P", 0.4961, 0.8302, 0.9538], ["O", 0.7587, 0.0141, 0.6363], ["P", 0.9772, 0.7345, 0.9483], ["N", 0.5042, 0.8258, 0.6325], ["O", 0.3977, 0.4605, 0.6606], ["O", 0.9527, 0.6908, 0.877], ["O", 0.5439, 0.3398, 0.9211], ["O", 0.9979, 0.2135, 0.6468], ["P", 0.1007, 0.4305, 0.902], ["O", 0.4544, 0.4685, 0.7566], ["P", 0.6636, 0.0907, 0.7843], ["O", 0.1731, 0.9677, 0.8836], ["O", 0.4849, 0.1572, 0.9551], ["O", 0.2484, 0.712, 0.7139], ["N", 0.9099, 0.7375, 0.6666], ["P", 0.2434, 0.3285, 0.8031], ["P", 0.0936, 0.1668, 0.6611], ["O", 0.5224, 0.9766, 0.9668], ["O", 0.9464, 0.5743, 0.7188], ["P", 0.5136, 0.4442, 0.731], ["N", 0.31, 0.8928, 0.6303], ["O", 0.4088, 0.3921, 0.7084], ["O", 0.8257, 0.1672, 0.7928], ["P", 0.0462, 0.8871, 0.6659], ["O", 0.0887, 0.9087, 0.6344], ["O", 0.9049, 0.5427, 0.6353], ["O", 0.8288, 0.2951, 0.6334], ["P", 0.9298, 0.6049, 0.7496], ["O", 0.7979, 0.3727, 0.8443], ["N", 0.96, 0.3149, 0.9221], ["P", 0.3099, 0.4049, 0.6842], ["O", 0.2179, 0.3553, 0.8347], ["O", 0.0967, 0.7472, 0.9653], ["O", 0.6206, 0.8154, 0.9619], ["P", 0.8127, 0.1689, 0.9111], ["O", 0.9821, 0.0257, 0.9628], ["P", 0.1789, 0.0975, 0.8908], ["O", 0.7648, 0.322, 0.7163], ["O", 0.121, 0.3285, 0.9638], ["P", 0.6223, 0.8117, 0.7794], ["O", 0.3262, 0.7301, 0.5942], ["Si", 0.9431, 0.1395, 0.8049], ["O", 0.266, 0.5074, 0.6969], ["P", 0.2918, 0.6123, 0.7208], ["O", 0.8561, 0.734, 0.8052], ["O", 0.1243, 0.1578, 0.8679], ["O", 0.8574, 0.1989, 0.9663], ["O", 0.2399, 0.3047, 0.5923], ["Si", 0.8672, 0.1709, 0.6264], ["O", 0.1945, 0.1776, 0.6385], ["P", 0.2036, 0.9171, 0.6152], ["O", 0.721, 0.3748, 0.5992], ["O", 0.7754, 0.2073, 0.8823], ["O", 0.8837, 0.7206, 0.7457], ["O", 0.6862, 0.5407, 0.642], ["P", 0.6535, 0.87, 0.623], ["O", 0.812, 0.674, 0.5969], ["P", 0.826, 0.5879, 0.6564], ["O", 0.16, 0.922, 0.6844], ["O", 0.6879, 0.8873, 0.593], ["O", 0.0906, 0.2531, 0.7916], ["O", 0.2117, 0.0436, 0.9641], ["O", 0.8468, 0.697, 0.9644], ["O", 0.1211, 0.8173, 0.5928], ["O", 0.5511, 0.3311, 0.7361], ["O", 0.0217, 0.0403, 0.5957], ["P", 0.7533, 0.3289, 0.8712], ["O", 0.9959, 0.005, 0.667], ["P", 0.4791, 0.2266, 0.8982], ["O", 0.9932, 0.4627, 0.9647], ["O", 0.2216, 0.5139, 0.7468], ["P", 0.7605, 0.7365, 0.7344], ["N", 0.1734, 0.2547, 0.6856], ["O", 0.7984, 0.8472, 0.7153], ["O", 0.8443, 0.8782, 0.8461], ["P", 0.8382, 0.8438, 0.8177], ["O", 0.4419, 0.6567, 0.7316], ["N", 0.6454, 0.1794, 0.7628], ["Si", 0.5275, 0.0574, 0.9355], ["O", 0.9323, 0.6184, 0.9269], ["O", 0.4904, 0.8897, 0.9258], ["P", 0.9878, 0.3279, 0.9551], ["P", 0.5275, 0.3164, 0.9534], ["O", 0.0264, 0.8722, 0.9326], ["O", 0.8875, 0.1862, 0.5953], ["P", 0.8562, 0.4181, 0.6145], ["Si", 0.1727, 0.1549, 0.6064], ["O", 0.2296, 0.4824, 0.9171], ["O", 0.3062, 0.4766, 0.7918], ["N", 0.1398, 0.1277, 0.9195], ["N", 0.0705, 0.3595, 0.8741], ["O", 0.963, 0.1814, 0.8371], ["O", 0.2708, 0.0777, 0.6008], ["O", 0.6975, 0.7644, 0.6327], ["O", 0.5336, 0.5435, 0.599], ["O", 0.5883, 0.2739, 0.8756], ["O", 0.9235, 0.9876, 0.8002], ["O", 0.7935, 0.4701, 0.7586], ["P", 0.0938, 0.2679, 0.8542], ["P", 0.4113, 0.8582, 0.6133], ["O", 0.782, 0.4789, 0.6799], ["O", 0.6519, 0.5817, 0.723], ["O", 0.9836, 0.472, 0.5966], ["O", 0.8188, 0.0411, 0.9107], ["N", 0.417, 0.3438, 0.9676], ["Si", 0.6884, 0.3148, 0.7453], ["P", 0.8785, 0.444, 0.6994], ["O", 0.6882, 0.7433, 0.7611], ["O", 0.466, 0.711, 0.7796], ["O", 0.8129, 0.4385, 0.8949]]}, "structure_after_r2scan": {"lattice_angstrom": [[9.567, 5.524, 0.0], [-9.567, 5.524, 0.0], [0.0, 0.0, 50.094]], "sites_fractional": [["Ga", 0.0007, 0.4972, 0.5598], ["Ga", 0.1624, 0.8292, 0.5575], ["Ga", 0.9985, 0.9992, 0.5597], ["Ga", 0.1747, 0.3289, 0.5603], ["Ga", 0.3345, 0.6729, 0.5599], ["Ga", 0.3308, 0.1617, 0.5582], ["Ga", 0.5016, 0.505, 0.5631], ["Ga", 0.6676, 0.835, 0.558], ["Ga", 0.5031, 0.9982, 0.5597], ["Ga", 0.6743, 0.3376, 0.5618], ["Ga", 0.8323, 0.6692, 0.5609], ["Ga", 0.8403, 0.1651, 0.5607], ["N", 0.1636, 0.6628, 0.5465], ["N", 0.3345, 0.9977, 0.547], ["N", 0.1676, 0.1615, 0.5453], ["N", 0.3361, 0.5039, 0.5488], ["N", 0.5012, 0.8339, 0.5459], ["N", 0.5021, 0.3334, 0.5503], ["N", 0.6655, 0.6665, 0.5469], ["N", 0.8355, 0.0009, 0.5462], ["N", 0.6718, 0.1696, 0.5489], ["N", 0.8357, 0.5025, 0.5476], ["N", 0.9962, 0.8329, 0.5465], ["N", 0.0078, 0.3334, 0.5477], ["Ga", 0.166, 0.6654, 0.508], ["Ga", 0.3337, 0.9996, 0.508], ["Ga", 0.166, 0.1657, 0.5074], ["Ga", 0.3342, 0.5009, 0.5093], ["Ga", 0.5, 0.8332, 0.5078], ["Ga", 0.501, 0.3345, 0.5093], ["Ga", 0.6666, 0.6666, 0.5085], ["Ga", 0.8341, 0.0005, 0.508], ["Ga", 0.6679, 0.1674, 0.5091], ["Ga", 0.834, 0.5011, 0.5087], ["Ga", 0.9983, 0.8333, 0.5081], ["Ga", 0.0015, 0.3334, 0.5088], ["N", 0.0, 0.5, 0.4955], ["N", 0.1667, 0.8333, 0.4955], ["N", 0.0, 0.0, 0.4955], ["N", 0.1667, 0.3333, 0.4955], ["N", 0.3333, 0.6667, 0.4955], ["N", 0.3333, 0.1667, 0.4955], ["N", 0.5, 0.5, 0.4955], ["N", 0.6667, 0.8333, 0.4955], ["N", 0.5, 0.0, 0.4955], ["N", 0.6667, 0.3333, 0.4955], ["N", 0.8333, 0.6667, 0.4955], ["N", 0.8333, 0.1667, 0.4955], ["Ga", 0.0, 0.5, 0.4564], ["Ga", 0.1667, 0.8333, 0.4564], ["Ga", 0.0, 0.0, 0.4564], ["Ga", 0.1667, 0.3333, 0.4564], ["Ga", 0.3333, 0.6667, 0.4564], ["Ga", 0.3333, 0.1667, 0.4564], ["Ga", 0.5, 0.5, 0.4564], ["Ga", 0.6667, 0.8333, 0.4564], ["Ga", 0.5, 0.0, 0.4564], ["Ga", 0.6667, 0.3333, 0.4564], ["Ga", 0.8333, 0.6667, 0.4564], ["Ga", 0.8333, 0.1667, 0.4564], ["N", 0.1667, 0.6667, 0.4436], ["N", 0.3333, 1.0, 0.4436], ["N", 0.1667, 0.1667, 0.4436], ["N", 0.3333, 0.5, 0.4436], ["N", 0.5, 0.8333, 0.4436], ["N", 0.5, 0.3333, 0.4436], ["N", 0.6667, 0.6667, 0.4436], ["N", 0.8333, 1.0, 0.4436], ["N", 0.6667, 0.1667, 0.4436], ["N", 0.8333, 0.5, 0.4436], ["N", 0.0, 0.8333, 0.4436], ["N", 1.0, 0.3333, 0.4436], ["Ga", 0.1667, 0.6667, 0.4046], ["Ga", 0.3333, 1.0, 0.4046], ["Ga", 0.1667, 0.1667, 0.4046], ["Ga", 0.3333, 0.5, 0.4046], ["Ga", 0.5, 0.8333, 0.4046], ["Ga", 0.5, 0.3333, 0.4046], ["Ga", 0.6667, 0.6667, 0.4046], ["Ga", 0.8333, 1.0, 0.4046], ["Ga", 0.6667, 0.1667, 0.4046], ["Ga", 0.8333, 0.5, 0.4046], ["Ga", 0.0, 0.8333, 0.4046], ["Ga", 1.0, 0.3333, 0.4046], ["N", 0.0, 0.5, 0.3918], ["N", 0.1667, 0.8333, 0.3918], ["N", 0.0, 0.0, 0.3918], ["N", 0.1667, 0.3333, 0.3918], ["N", 0.3333, 0.6667, 0.3918], ["N", 0.3333, 0.1667, 0.3918], ["N", 0.5, 0.5, 0.3918], ["N", 0.6667, 0.8333, 0.3918], ["N", 0.5, 0.0, 0.3918], ["N", 0.6667, 0.3333, 0.3918], ["N", 0.8333, 0.6667, 0.3918], ["N", 0.8333, 0.1667, 0.3918], ["Ga", 0.0, 0.5, 0.3527], ["Ga", 0.1667, 0.8333, 0.3527], ["Ga", 0.0, 0.0, 0.3527], ["Ga", 0.1667, 0.3333, 0.3527], ["Ga", 0.3333, 0.6667, 0.3527], ["Ga", 0.3333, 0.1667, 0.3527], ["Ga", 0.5, 0.5, 0.3527], ["Ga", 0.6667, 0.8333, 0.3527], ["Ga", 0.5, 0.0, 0.3527], ["Ga", 0.6667, 0.3333, 0.3527], ["Ga", 0.8333, 0.6667, 0.3527], ["Ga", 0.8333, 0.1667, 0.3527], ["N", 0.1667, 0.6667, 0.3399], ["N", 0.3333, 1.0, 0.3399], ["N", 0.1667, 0.1667, 0.3399], ["N", 0.3333, 0.5, 0.3399], ["N", 0.5, 0.8333, 0.3399], ["N", 0.5, 0.3333, 0.3399], ["N", 0.6667, 0.6667, 0.3399], ["N", 0.8333, 1.0, 0.3399], ["N", 0.6667, 0.1667, 0.3399], ["N", 0.8333, 0.5, 0.3399], ["N", 0.0, 0.8333, 0.3399], ["N", 1.0, 0.3333, 0.3399], ["H", 0.3333, 1.0, 0.3196], ["H", 0.1667, 0.1667, 0.3196], ["H", 0.3333, 0.5, 0.3196], ["H", 0.5, 0.8333, 0.3196], ["H", 0.6667, 0.6667, 0.3196], ["H", 0.6667, 0.1667, 0.3196], ["H", 0.8333, 0.5, 0.3196], ["H", 0.0, 0.8333, 0.3196], ["H", 1.0, 0.3333, 0.3196], ["Ga", 0.0015, 0.5013, 0.0013], ["Ga", 0.1623, 0.8346, 0.9989], ["Ga", 0.9989, 0.0052, 0.9997], ["Ga", 0.1615, 0.3345, 0.0001], ["Ga", 0.3334, 0.669, 0.0007], ["Ga", 0.3273, 0.1726, 0.9949], ["Ga", 0.4883, 0.4771, 0.9977], ["Ga", 0.6614, 0.8284, 0.9996], ["Ga", 0.5, 0.0035, 0.0036], ["Ga", 0.6691, 0.3402, 0.002], ["Ga", 0.8324, 0.6686, 0.0006], ["Ga", 0.834, 0.1681, 0.0025], ["N", 0.1681, 0.6693, 0.0128], ["N", 0.3303, 0.0022, 0.011], ["N", 0.1659, 0.1712, 0.0122], ["N", 0.3333, 0.5003, 0.0111], ["N", 0.5002, 0.8341, 0.0139], ["N", 0.4994, 0.3259, 0.0151], ["N", 0.6577, 0.6578, 0.0103], ["N", 0.8273, 0.9956, 0.0124], ["N", 0.668, 0.1711, 0.0131], ["N", 0.8374, 0.5056, 0.0132], ["N", 0.9985, 0.8378, 0.0126], ["N", 0.9992, 0.335, 0.015], ["Ga", 0.1671, 0.6673, 0.0518], ["Ga", 0.3318, 0.0014, 0.0509], ["Ga", 0.1679, 0.1677, 0.0512], ["Ga", 0.3337, 0.4996, 0.0511], ["Ga", 0.5002, 0.8329, 0.0525], ["Ga", 0.4992, 0.3319, 0.0525], ["Ga", 0.6644, 0.6643, 0.0509], ["Ga", 0.8327, 0.9988, 0.0518], ["Ga", 0.6672, 0.1681, 0.0524], ["Ga", 0.834, 0.5007, 0.0522], ["Ga", 0.0003, 0.8344, 0.0516], ["Ga", 0.0008, 0.334, 0.0529], ["N", 0.0, 0.5, 0.0646], ["N", 0.1667, 0.8333, 0.0646], ["N", 0.0, 0.0, 0.0646], ["N", 0.1667, 0.3333, 0.0646], ["N", 0.3333, 0.6667, 0.0646], ["N", 0.3333, 0.1667, 0.0646], ["N", 0.5, 0.5, 0.0646], ["N", 0.6667, 0.8333, 0.0646], ["N", 0.5, 0.0, 0.0646], ["N", 0.6667, 0.3333, 0.0646], ["N", 0.8333, 0.6667, 0.0646], ["N", 0.8333, 0.1667, 0.0646], ["Ga", 0.0, 0.5, 0.1037], ["Ga", 0.1667, 0.8333, 0.1037], ["Ga", 0.0, 0.0, 0.1037], ["Ga", 0.1667, 0.3333, 0.1037], ["Ga", 0.3333, 0.6667, 0.1037], ["Ga", 0.3333, 0.1667, 0.1037], ["Ga", 0.5, 0.5, 0.1037], ["Ga", 0.6667, 0.8333, 0.1037], ["Ga", 0.5, 0.0, 0.1037], ["Ga", 0.6667, 0.3333, 0.1037], ["Ga", 0.8333, 0.6667, 0.1037], ["Ga", 0.8333, 0.1667, 0.1037], ["N", 0.1667, 0.6667, 0.1165], ["N", 0.3333, 1.0, 0.1165], ["N", 0.1667, 0.1667, 0.1165], ["N", 0.3333, 0.5, 0.1165], ["N", 0.5, 0.8333, 0.1165], ["N", 0.5, 0.3333, 0.1165], ["N", 0.6667, 0.6667, 0.1165], ["N", 0.8333, 1.0, 0.1165], ["N", 0.6667, 0.1667, 0.1165], ["N", 0.8333, 0.5, 0.1165], ["N", 0.0, 0.8333, 0.1165], ["N", 1.0, 0.3333, 0.1165], ["Ga", 0.1667, 0.6667, 0.1555], ["Ga", 0.3333, 1.0, 0.1555], ["Ga", 0.1667, 0.1667, 0.1555], ["Ga", 0.3333, 0.5, 0.1555], ["Ga", 0.5, 0.8333, 0.1555], ["Ga", 0.5, 0.3333, 0.1555], ["Ga", 0.6667, 0.6667, 0.1555], ["Ga", 0.8333, 1.0, 0.1555], ["Ga", 0.6667, 0.1667, 0.1555], ["Ga", 0.8333, 0.5, 0.1555], ["Ga", 0.0, 0.8333, 0.1555], ["Ga", 1.0, 0.3333, 0.1555], ["N", 0.0, 0.5, 0.1683], ["N", 0.1667, 0.8333, 0.1683], ["N", 0.0, 0.0, 0.1683], ["N", 0.1667, 0.3333, 0.1683], ["N", 0.3333, 0.6667, 0.1683], ["N", 0.3333, 0.1667, 0.1683], ["N", 0.5, 0.5, 0.1683], ["N", 0.6667, 0.8333, 0.1683], ["N", 0.5, 0.0, 0.1683], ["N", 0.6667, 0.3333, 0.1683], ["N", 0.8333, 0.6667, 0.1683], ["N", 0.8333, 0.1667, 0.1683], ["Ga", 0.0, 0.5, 0.2074], ["Ga", 0.1667, 0.8333, 0.2074], ["Ga", 0.0, 0.0, 0.2074], ["Ga", 0.1667, 0.3333, 0.2074], ["Ga", 0.3333, 0.6667, 0.2074], ["Ga", 0.3333, 0.1667, 0.2074], ["Ga", 0.5, 0.5, 0.2074], ["Ga", 0.6667, 0.8333, 0.2074], ["Ga", 0.5, 0.0, 0.2074], ["Ga", 0.6667, 0.3333, 0.2074], ["Ga", 0.8333, 0.6667, 0.2074], ["Ga", 0.8333, 0.1667, 0.2074], ["N", 0.1667, 0.6667, 0.2202], ["N", 0.3333, 1.0, 0.2202], ["N", 0.1667, 0.1667, 0.2202], ["N", 0.3333, 0.5, 0.2202], ["N", 0.5, 0.8333, 0.2202], ["N", 0.5, 0.3333, 0.2202], ["N", 0.6667, 0.6667, 0.2202], ["N", 0.8333, 1.0, 0.2202], ["N", 0.6667, 0.1667, 0.2202], ["N", 0.8333, 0.5, 0.2202], ["N", 0.0, 0.8333, 0.2202], ["N", 1.0, 0.3333, 0.2202], ["H", 0.3333, 1.0, 0.2405], ["H", 0.1667, 0.1667, 0.2405], ["H", 0.3333, 0.5, 0.2405], ["H", 0.5, 0.8333, 0.2405], ["H", 0.6667, 0.6667, 0.2405], ["H", 0.6667, 0.1667, 0.2405], ["H", 0.8333, 0.5, 0.2405], ["H", 0.0, 0.8333, 0.2405], ["H", 1.0, 0.3333, 0.2405], ["Si", 0.6736, 0.6258, 0.6153], ["O", 0.623, 0.0607, 0.8142], ["O", 0.3579, 0.2349, 0.8871], ["O", 0.3696, 0.2977, 0.807], ["O", 0.9473, 0.396, 0.6876], ["O", 0.4655, 0.0948, 0.9057], ["O", 0.0459, 0.663, 0.7644], ["O", 0.6965, 0.1677, 0.9286], ["O", 0.6741, 0.3848, 0.9649], ["O", 0.0865, 0.5645, 0.8979], ["O", 0.6496, 0.9456, 0.7719], ["O", 0.494, 0.9865, 0.5958], ["P", 0.9677, 0.6005, 0.8945], ["O", 0.6586, 0.7997, 0.8108], ["O", 0.3587, 0.7166, 0.9635], ["P", 0.1, 0.0321, 0.9454], ["Si", 0.3505, 0.5561, 0.7657], ["P", 0.497, 0.8353, 0.9537], ["O", 0.7515, 0.0118, 0.6362], ["P", 0.9805, 0.7352, 0.9476], ["N", 0.4992, 0.8185, 0.6321], ["O", 0.3879, 0.4507, 0.6666], ["O", 0.9844, 0.7047, 0.8756], ["O", 0.5503, 0.3458, 0.9207], ["O", 0.9939, 0.2091, 0.647], ["P", 0.1052, 0.4283, 0.9021], ["O", 0.4283, 0.458, 0.7602], ["P", 0.6873, 0.0987, 0.7878], ["O", 0.1877, 0.9733, 0.8862], ["O", 0.4772, 0.1534, 0.9529], ["O", 0.2309, 0.6938, 0.7122], ["N", 0.8977, 0.7289, 0.6665], ["P", 0.2584, 0.331, 0.8068], ["P", 0.0842, 0.156, 0.6616], ["O", 0.5272, 0.9824, 0.9665], ["O", 0.924, 0.5669, 0.719], ["P", 0.4904, 0.425, 0.7362], ["N", 0.3019, 0.8812, 0.6307], ["O", 0.386, 0.3619, 0.7134], ["O", 0.8547, 0.1617, 0.7896], ["P", 0.0342, 0.8776, 0.666], ["O", 0.0795, 0.8975, 0.6344], ["O", 0.8949, 0.536, 0.6359], ["O", 0.8233, 0.2903, 0.6333], ["P", 0.9167, 0.605, 0.7499], ["O", 0.8077, 0.3764, 0.8425], ["N", 0.9616, 0.3194, 0.9224], ["P", 0.2936, 0.3843, 0.689], ["O", 0.2195, 0.3496, 0.8378], ["O", 0.1001, 0.7494, 0.9648], ["O", 0.6196, 0.8168, 0.9615], ["P", 0.816, 0.1748, 0.9101], ["O", 0.9837, 0.0282, 0.9631], ["P", 0.1883, 0.1016, 0.8923], ["O", 0.7344, 0.3173, 0.7183], ["O", 0.1219, 0.3341, 0.9638], ["P", 0.6075, 0.8011, 0.7829], ["O", 0.3219, 0.7253, 0.5939], ["Si", 0.9542, 0.1212, 0.806], ["O", 0.237, 0.4725, 0.7031], ["P", 0.2708, 0.598, 0.7232], ["O", 0.8279, 0.7051, 0.809], ["O", 0.121, 0.1501, 0.87], ["O", 0.8588, 0.1993, 0.9664], ["O", 0.2442, 0.296, 0.5918], ["Si", 0.8637, 0.168, 0.6268], ["O", 0.1883, 0.1715, 0.639], ["P", 0.196, 0.9075, 0.6158], ["O", 0.7169, 0.3714, 0.5991], ["O", 0.7722, 0.2141, 0.8823], ["O", 0.8632, 0.7147, 0.7459], ["O", 0.676, 0.5337, 0.6414], ["P", 0.6502, 0.867, 0.623], ["O", 0.8084, 0.6704, 0.5968], ["P", 0.8129, 0.5784, 0.657], ["O", 0.1489, 0.917, 0.6844], ["O", 0.6838, 0.886, 0.593], ["O", 0.1141, 0.2148, 0.7955], ["O", 0.209, 0.0389, 0.9658], ["O", 0.8482, 0.6918, 0.9636], ["O", 0.1164, 0.8101, 0.5927], ["O", 0.5318, 0.3178, 0.7442], ["O", 0.0202, 0.038, 0.5956], ["P", 0.7615, 0.3394, 0.8695], ["O", 0.9822, 0.9936, 0.6655], ["P", 0.489, 0.2375, 0.8967], ["O", 0.9901, 0.4638, 0.9649], ["O", 0.2004, 0.5153, 0.7506], ["P", 0.7322, 0.721, 0.7361], ["N", 0.1589, 0.2325, 0.6872], ["O", 0.7563, 0.8232, 0.7159], ["O", 0.8268, 0.8574, 0.8497], ["P", 0.8189, 0.8198, 0.8214], ["O", 0.4211, 0.6454, 0.7342], ["N", 0.658, 0.1804, 0.7664], ["Si", 0.5309, 0.0615, 0.9338], ["O", 0.9426, 0.6255, 0.9255], ["O", 0.4896, 0.8925, 0.9255], ["P", 0.9868, 0.3299, 0.9552], ["P", 0.5271, 0.3145, 0.9525], ["O", 0.0272, 0.8751, 0.9329], ["O", 0.8879, 0.1843, 0.5956], ["P", 0.8509, 0.4147, 0.6149], ["Si", 0.1711, 0.1483, 0.6071], ["O", 0.2356, 0.4749, 0.9165], ["O", 0.2784, 0.467, 0.7945], ["N", 0.1517, 0.134, 0.9212], ["N", 0.0621, 0.3505, 0.8749], ["O", 0.9644, 0.1718, 0.8377], ["O", 0.2649, 0.0672, 0.6019], ["O", 0.697, 0.7638, 0.6325], ["O", 0.5315, 0.5461, 0.5986], ["O", 0.5977, 0.2954, 0.8741], ["O", 0.9121, 0.9614, 0.8037], ["O", 0.7872, 0.4699, 0.7607], ["P", 0.0907, 0.2595, 0.8556], ["P", 0.405, 0.8511, 0.6135], ["O", 0.7635, 0.4676, 0.68], ["O", 0.6267, 0.5607, 0.7268], ["O", 0.9786, 0.4701, 0.597], ["O", 0.8259, 0.0495, 0.9085], ["N", 0.419, 0.344, 0.9672], ["Si", 0.6787, 0.3109, 0.7494], ["P", 0.8536, 0.4313, 0.7012], ["O", 0.6685, 0.7319, 0.7636], ["O", 0.4495, 0.7045, 0.7826], ["O", 0.8264, 0.452, 0.8927]]}, "definitions": "The barrier for holes is the channel's valence edge less the insulator's, and that for electrons is the insulator's conduction edge less the channel's. By our own rule, the glass's valence edge passes over one filled level for every 20 anions, which in oxides usually puts it 0.2 to 0.7 eV under the highest, and with nitrogen can put it further. Its conduction edge passes over up to as many empty levels that are spread over fewer than ten atoms.", "notes_on_the_results": {"why_null": "Most of this design's stacks have no gap, so charge can cross their interfaces and pin the line-up. The mean barriers are left null, as are those of each stack with no gap."}, "run_times": ["r²SCAN and HSE06 on the channel's crystal (4 atoms): 11 s on 16 vCPUs (Intel Xeon).", "melt, quench and vibrations of the glass with PET-MAD, 6 runs (115 atoms): 2,274 to 3,278 s each on 4 vCPUs (AMD EPYC).", "r²SCAN relaxation of the glass in the DFT code, 4 runs (115 atoms): 435 to 1,840 s each on 16 vCPUs (Intel Xeon).", "levels of the glass in the DFT code, once with HSE06 and twice with dielectric-dependent PBE0, 4 runs (115 atoms): 357 to 500 s each on 16 vCPUs (Intel Xeon).", "r²SCAN relaxation of the glass in the DFT code, with no result, 2 runs: 2,215 to 2,988 s each on 16 vCPUs (Intel Xeon).", "melt and quench of the insulator on the channel with PET-MAD, 10 runs (295 atoms): 1,268 to 2,234 s each on 16 vCPUs (AMD EPYC).", "r²SCAN relaxation of the stack in the DFT code, 10 runs (385 atoms): 686 to 2,005 s each on 16 vCPUs (Intel Xeon)."]}